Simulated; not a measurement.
{"formula": "NbPt2Zn", "space_group": "P4/mmm", "property": "Bader charges", "method": {"name": "r²SCAN, with Bader's analysis of the density", "program": "our DFT code", "known_error": "In our tests on over 100 crystals, our DFT code's and VASP's mean charges of an element differed by 0.01 e in the median, and by about 0.3 e at most, in perchlorates, where our DFT code's match a calculation with all the electrons."}, "notes": ["A Bader charge is not an oxidation state: in a salt it's usually smaller, and in an alloy it also counts how the atoms share the space.", "Our own script averages the atoms' charges, and gives any maximum of the density on a bond between two like atoms of a non-metal or metalloid to those atoms.", "Electrons between the atoms, as in an electride, count as an atom's unless the density has a maximum there.", "The values leave out spin–orbit coupling."], "values": {"mean_charges_e": {"Nb": 1.24, "Pt": -0.91, "Zn": 0.58}, "mean_basin_volumes_Å3": {"Nb": 12.9, "Pt": 18.6, "Zn": 10.5}}, "structure": {"cell": {"a": 2.842, "c": 7.508}, "sites": [["Nb", "1a", 0, 0, 0], ["Pt", "2h", 0.5, 0.5, 0.263], ["Zn", "1b", 0, 0, 0.5]], "relaxed_in": "r²SCAN", "starting_structure": "a calculated one from the Open Quantum Materials Database"}, "ground_state": {"method": "r²SCAN", "program": "our DFT code", "energy_above_hull_meV_per_atom": 0, "magnetic_order": "none"}, "repeats": [{"of": "Bader's analysis", "report": ["The program critic2 divided VASP's r²SCAN density of our DFT code's structure among the atoms by Bader's method.", "Bader charges, in e, as each element's mean: Nb +1.22, Pt −0.90 and Zn +0.58."]}], "run_times": {"this_property": ["Our DFT code, r²SCAN single point with Bader charges (4 atoms, 3,468 k-points): 18 s on 4 vCPUs (AMD EPYC)."]}}